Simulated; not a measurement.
{"formula": "K3BiF7", "space_group": "Cm", "property": "lattice thermal conductivity", "of": {"temperature_K": 300}, "method": {"name": "harmonic phonons by finite displacements in r²SCAN", "program": "Our DFT code for the forces and phonopy 4.13 for the interpolation, with our own scripts for the force constants and sums", "known_error": "In our tests of r²SCAN, 11 of 136 crystals with a measured structure had an imaginary mode, and in 7 crystals whose lowest mode was at 20i to 73i cm⁻¹, VASP's lay within 9 cm⁻¹ of it."}, "notes": ["Wavevectors q are in the reciprocal axes of the conventional cell.", "The vibrations are calculated without spin–orbit coupling, which can shift them with such heavy atoms.", "The remaining notes are on the crystal's structure and ground state.", "r²SCAN can choose the wrong magnetic order, or give one to a crystal that really has none."], "caution": "Some of these results are doubtful; see the notes after them.", "structure": {"cell": {"a": 8.839, "b": 8.447, "c": 6.765, "beta": 127.17}, "sites": [["K", "2a", 0, 0, 0], ["K", "4b", -0.0012, 0.2694, 0.4351], ["Bi", "2a", 0.4517, 0, 0.8845], ["F", "2a", 0.1602, 0, 0.5069], ["F", "2a", 0.3145, 0, 0.0647], ["F", "2a", 0.6317, 0, 0.7677], ["F", "4b", 0.1459, 0.3389, 0.1862], ["F", "4b", 0.3844, 0.2419, 0.7283]], "relaxed_in": "r²SCAN", "starting_structure": "a calculated one from the Alexandria database"}, "values": {"conductivity_W_per_m_K": null}, "ground_state": {"method": "r²SCAN", "program": "our DFT code", "energy_above_hull_meV_per_atom": 45, "magnetic_order": "ferromagnetic", "kind_of_order_is_decided_in_this_method": false}, "notes_on_the_results": {"notes": ["No conductivity was calculated, since the Boltzmann equation needs every phonon to be real.", "With so small a gap the electrons are smeared by 0.15 eV, as a metal's are, which can put some of them across it.", "There are imaginary modes at 1 of the 6 wavevectors that were calculated. The lowest calculated mode is 25i cm⁻¹ at q = (1, 0, 1/2). It has 59% of its kinetic energy on F, 21% on K and 20% on Bi. F moves furthest. So the crystal would probably distort at 0 K, unless zero-point motion prevents it. Heat can make such a structure stable, which harmonic phonons can't show.", "The remaining notes are on the crystal's structure and ground state.", "The magnetic order is undecided, since a rougher run with opposed spins, which are slight within the atomic spheres, ended near or below parallel spins and wasn't followed up.", "In r²SCAN, a gap as narrow as this crystal's is often half the real one, or less.", "By the formula's charges, its Bi has a partly filled s shell, so in the real crystal those ions may split into two valences, and have no moments. In our tests the lowest forms of BaBiO₃, SrBiO₃ and BiO₂ had two Bi sites and no moments."]}, "run_times": {"this_property": ["Our DFT code, r²SCAN single point, 286 runs (spin-polarised): from 15 s (11 atoms, 360 k-points) to 8.1 min (22 atoms, 384 k-points) on 16 vCPUs, summing to 8.7 h.", "phonopy, phonon spectrum and thermal properties from given force constants (11 atoms): 2 s on 4 vCPUs (AMD EPYC).", "phonopy, phonon density of states from given force constants (11 atoms): 2 s on 4 vCPUs (AMD EPYC).", "Together these used 139 vCPU-hours."]}}